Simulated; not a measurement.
{"material": "amorphous Zr₀.₆Ta₀.₄O₂.₂ on 4H-SiC", "family": "amorphous insulators on GaN and silicon carbide", "design": {"channel": "4H-SiC", "host": "Zr", "guest": "Ta", "share": 0.4, "nitrogen": 0}, "what": "band alignment of amorphous Zr₀.₆Ta₀.₄O₂.₂ on 4H-SiC(0001)", "method": "The line-up is the mean of 10 stacks in r²SCAN, and the insulator's edges are the median of 6 vibrating cells in dielectric-dependent PBE0. All were quenched with the learned potential PET-MAD. The channel's edges are HSE06's, with spin–orbit coupling. The code is our DFT code, but for the channel's lattice and spin–orbit shift and the permittivity, which are VASP's. The interfaces are abrupt, with no interlayer. A stack has a gap if r²SCAN gives it over 0.3 eV at its one k-point. The others are averaged in, and the barriers are unsound if they are the majority. The optical permittivity is from r²SCAN in VASP.", "check_against_measurements": {"summary": "Barriers for holes were compared with 18 photoemission values from three groups, mostly of simple oxides on GaN. A change of insulator within one group's values was 0.63 eV off, against 1.03 eV for predicting no change, but among the metal oxides alone it was hardly better than predicting no change. Barriers for electrons failed the same check (1.6 eV off, no better than no change), and oxynitrides, the interface's own dipole and the other properties are unchecked.", "properties": {"barrier for holes": {"bar": "missed, with an error in a change of 0.63 eV, where 0.5 was allowed and predicting no change gives 1.03", "least_change_taken_as_resolved": "0.65 eV"}}, "failed": {"barrier for electrons": "an error in a change of 1.63 eV, against a bar of 0.50 and 1.60 for predicting no change"}}, "known_limit": "Against 12 measured cases on GaN and SiC, ten of this method's conduction edges were within about 0.8 eV, as often high as low. MgO's was about 3 eV too low, and that of an oxide of Al and Ti 1.5 eV too high. So a change in the barrier for electrons between insulators was no better than predicting none.", "caveats": ["By our own rule, a cell is partly crystallised if its cations' strongest Bragg peak is over half a perfect crystal's. Glassy ones have 0.15 to 0.4 of it, and some lie between.", "The hybrid's gaps of these glasses can miss those of real films by about 2 eV either way. Silica's is 9.9 eV against a measured 8.9 (Afanas'ev and Stesmans, 2000), and MgO's barriers on GaN are 2.3 eV for holes and 0.1 for electrons, against a measured 1.2 and 2.8 (Supardan and colleagues, 2019)."], "percent_of_stacks_with_a_gap": 100.0, "channel_gap_ev": 3.137, "values": {"electron_barrier_ev": 0.329, "hole_barrier_ev": 2.021, "insulator_gap_ev": 5.487, "density_g_cm3": 6.097, "optical_permittivity": 4.3}, "standard_errors_of_sampling": {"electron_barrier_ev": 0.099, "hole_barrier_ev": 0.116, "insulator_gap_ev": 0.164, "density_g_cm3": 0.14, "optical_permittivity": 0.107}, "partly_crystallised_but_counted_with_the_rest": {"stacks": "0 of 10", "cells_of_the_glass": "0 of 6"}, "definitions": "The barrier for holes is the channel's valence edge less the insulator's, and that for electrons is the insulator's conduction edge less the channel's. By our own rule, the glass's valence edge passes over one filled level for every 20 anions, which in oxides usually puts it 0.2 to 0.7 eV under the highest, and with nitrogen can put it further. Its conduction edge passes over up to as many empty levels that are spread over fewer than ten atoms.", "run_times": ["r²SCAN and HSE06 on the channel's crystal in our DFT code (8 atoms): 8 s on 16 vCPUs (Intel Xeon).", "melt, quench and vibrations of the glass with PET-MAD, 6 runs (96 atoms): 2,016 to 2,925 s each on 4 vCPUs (AMD EPYC).", "r²SCAN relaxation of the glass in our DFT code, 6 runs (96 atoms): 234 to 653 s each on 16 vCPUs (AMD EPYC, Intel Xeon).", "levels of the glass in our DFT code, once with HSE06 and twice with dielectric-dependent PBE0, 6 runs (96 atoms): 194 to 673 s each on 16 vCPUs (AMD EPYC, Intel Xeon).", "melt and quench of the insulator on the channel with PET-MAD, 10 runs (276 atoms): 805 to 3,908 s each on 16 vCPUs (AMD EPYC, Intel Xeon).", "r²SCAN relaxation of the stack in our DFT code, 10 runs (372 atoms): 192 to 626 s each on 16 vCPUs (AMD EPYC, Intel Xeon)."]}